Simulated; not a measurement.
{"formula": "Cs4Bi2CdCl12", "space_group": "R-3m", "property": "electronic permittivity and Born charges", "method": {"name": "HSE06 perturbation theory, with the ions held, on the structure from r²SCAN+rVV10", "program": "dft", "known_error": "In our tests of HSE06 on 19 crystals without moments, the electronic permittivity was typically 2% from the measured one, and at worst 35% too low."}, "notes": ["The indices and the reflectance, at normal incidence, hold well below the gap and above the vibrations, and the polarisability is by Clausius and Mossotti's relation. A single permittivity is a mean over directions, and the single index and the reflectance follow from the mean electronic permittivity. The principal indices are listed lowest first, and the birefringence is their spread.", "Tensors have x along a and y in the plane of a and b, and a Born tensor is that of the atom at its site's listed position, with a row for each direction of the field. An element's sites are numbered in the structure's order.", "The structure's stability wasn't tested in HSE06.", "The values leave out spin–orbit coupling.", "The remaining notes are on the crystal's structure and ground state.", "Without spin–orbit coupling, the gap in r²SCAN+rVV10 of a compound of Pb, Bi or Po can be far wider than the real one, as it is in PbTe and Bi₂Te₃.", "With spin–orbit coupling a gap in r²SCAN+rVV10 is usually too narrow, so it needn't be nearer the real one than the gap without."], "caution": "Some of these results are doubtful; see the notes after them.", "values": {"electronic_permittivity": 3.16, "refractive_index": 1.78, "principal_refractive_indices": [1.777, 1.777, 1.78], "birefringence": 0.002, "reflectance_below_the_gap": 0.078, "electronic_polarisability_Å3_per_formula_unit": 60.5, "electronic_permittivity_tensor": [[3.16, 0, 0], [0, 3.16, 0], [0, 0, 3.17]], "born_charges_e": [{"site": "Cs1", "mean": 1.33, "tensor": [[1.27, 0, 0], [0, 1.27, 0], [0, 0, 1.45]]}, {"site": "Cs2", "mean": 1.31, "tensor": [[1.37, 0, 0], [0, 1.37, 0], [0, 0, 1.19]]}, {"site": "Bi", "mean": 3.94, "tensor": [[3.91, 0, 0], [0, 3.91, 0], [0, 0, 4.01]]}, {"site": "Cd", "mean": 3.02, "tensor": [[3.06, 0, 0], [0, 3.06, 0], [0, 0, 2.94]]}, {"site": "Cl1", "mean": -1.49, "tensor": [[-1.79, 0.53, 0.83], [0.53, -1.18, -0.48], [0.77, -0.45, -1.51]]}, {"site": "Cl2", "mean": -1.2, "tensor": [[-1.46, 0.44, 0.57], [0.44, -0.95, -0.33], [0.6, -0.35, -1.2]]}]}, "structure": {"cell": {"a": 7.524, "c": 37.013}, "sites": [["Cs", "6c", 0, 0, 0.1258], ["Cs", "6c", 0, 0, 0.3765], ["Bi", "6c", 0, 0, 0.2454], ["Cd", "3a", 0, 0, 0], ["Cl", "18h", 0.1624, 0.8376, 0.9595], ["Cl", "18h", 0.166, 0.834, 0.2073]], "relaxed_in": "r²SCAN+rVV10", "starting_structure": "a calculated one from the Open Quantum Materials Database"}, "ground_state": {"method": "r²SCAN+rVV10", "program": "dft", "energy_above_hull_meV_per_atom": 0, "magnetic_order": "none"}, "notes_on_the_results": {"notes": ["Those differ slightly, which adds to the error of any difference between the runs, and can by itself fail a check.", "The field's k-mesh was a little too coarse. So HSE06's response is corrected by two thirds of the change that r²SCAN shows from that mesh to a converged one, since HSE06's electronic permittivity changed by about that share in our tests. Uncorrected, the mean electronic permittivity is 3.11."]}, "run_times": {"this_property": ["HSE06 single point (19 atoms, 4 k-points): 10 s on 16 vCPUs (AMD EPYC).", "HSE06 DFPT permittivity and Born charges with their ground state (19 atoms, 4 k-points): 6.4 min on 16 vCPUs (AMD EPYC).", "r²SCAN DFPT permittivity and Born charges with their ground state (19 atoms, 4 k-points): 4.0 min on 4 vCPUs (AMD EPYC).", "r²SCAN DFPT permittivity and Born charges with their ground state (19 atoms, 25 k-points, further k-points of its own for the field's response): 31 s on 16 vCPUs (AMD EPYC).", "Together these used 2.1 vCPU-hours."]}}